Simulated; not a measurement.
{"material": "amorphous SiO₂/largely crystalline HfO₂ with an oxide layer of 75% Y and 25% Nb", "family": "dipole layers between amorphous silica and largely crystalline hafnia", "design": {"dopant": "Nb", "codopant": "Y", "share": 75}, "added_cations_1e14_per_cm2": {"Nb": 1.81, "Y": 5.44}, "method": "Learned potentials made this structure. NEP89 quenched the two films, and PET-MAD relaxed them, and then, with every mass set to 25 u, melted the middle of the stack at 5000 K, held it at 3200 K for 4.5 ps, cooled it to 1400 K in 9 ps and then to 100 K, and relaxed it. r²SCAN at 500 eV (PAW, Γ point, dipole correction) then relaxed it for up to 12 steps, towards 0.12 eV/Å. Atoms tagged 0 stayed where the potentials put them, and those tagged 2 moved as one body. The undoped stacks' and crystalline oxides' values were calculated beforehand in the DFT code, with the same PAW files. A threshold shift is the vacuum step of a blank, which is the same stack with a layer of HfO₂, less this stack's.", "check_against_measurements": "This method missed its check: for six elements, differences between mean shifts were 0.32 V off, where 0.25 was allowed and predicting no change gives 0.44. That supports a large change's direction, and not its size. The other quantities are unchecked. No measured shift was compared for Nb. Measured with Y alone, in other stacks: −0.14 V for 0.1 nm of its oxide, and −0.22 V for 0.7 nm (Zheng et al., IEEE Transactions on Electron Devices, 2022).", "limits": "There is no silicon channel, gate metal or fixed charge, and the layer was put at the interface by hand. The potentials have no explicit long-range electrostatics. PET-MAD's energies favour large dipoles more than r²SCAN's do, so it probably exaggerates differences between layers. The slab's free faces can set its gap. The melt's height is fixed by an assumed volume for each oxide, which the added thickness mostly repeats.", "note": "This is one small glass. Its step scatters from glass to glass by 0.6 to 1.2 V, depending on the layer, so only the mean of many is a prediction. A state's shares are as the DFT code divides it among the atoms, and another division would give other shares.", "zero_of_the_shifts": "The blank only adds HfO₂ to HfO₂, which should shift nothing, yet its vacuum step lies 0.26 ± 0.05 V from that of the stack with no layer, for an unknown cause. So the zero of these shifts is unsure by about that much, and those from the blank were mostly more negative than the measured ones.", "threshold_shift_of_all_cells_V": {"mean": -0.374, "standard_error": 0.071, "cells": 128, "mean_from_the_stack_with_no_layer": -0.109}, "r2SCAN": {"vacuum_step_hafnia_less_silica_eV": -1.101, "slab_gap_eV": 3.141, "highest_filled_state_shares": {"O": 0.93, "Si": 0.0, "Hf": 0.02, "Y": 0.05, "Nb": 0.0}, "lowest_empty_state_shares": {"O": 0.31, "Si": 0.0, "Hf": 0.05, "Y": 0.01, "Nb": 0.62}, "threshold_shift_V": -0.517, "largest_force_left_eV_per_angstrom": 0.187, "dopants": {"Nb": {"effective_coordination_number": 4.51, "oxygen_bond_angstrom": 1.936, "share_of_its_oxygens_on_Si": 0.09, "share_of_its_oxygens_on_Hf": 0.64}, "Y": {"effective_coordination_number": 5.33, "oxygen_bond_angstrom": 2.294, "share_of_its_oxygens_on_Si": 0.3, "share_of_its_oxygens_on_Hf": 0.52}}, "Si_O_Si_bridges": 45, "oxygens_on_one_Si": 6, "O_O_bonds": 0}, "structure_from_the_learned_potentials": {"cell_angstrom": [10.5, 10.5, 29.0], "elements": "O O O O Si O Si O O O O O Si O O Si Si Si O Si Si O O O Si O Si O O Si O O O Si O O O O O Si Si O O Si O O O O O Si Si O O O O O O Si Si O Si O O O Si Si O O Si O O Si O O Hf Hf O O O O O O O O O Hf Hf O Hf O Hf Hf Hf Hf O O Hf O Hf O O O O O O O O Hf Hf O Hf Hf Hf O O O Hf O O O O O O Hf O Hf O O O O O O Hf Hf O O O Hf O O O O Hf Hf O O O Y Y O Y Y Y O Y O O O O O Nb Nb O O O O", "tags": "1011000011011110101110010000111011011111000100010111010000001110010100101121121211222112121112222122121112122222112222212112111112122121111222121111111111111111111111", "positions_angstrom": [[1.947, 5.837, 9.889], [8.443, 6.073, 7.608], [8.391, 5.476, 12.938], [5.708, 9.986, 11.991], [9.724, 2.888, 8.089], [2.887, 0.908, 7.793], [4.263, 3.494, 6.761], [10.034, 6.24, 5.598], [0.928, 9.267, 9.761], [2.127, 10.142, 11.768], [4.219, 4.968, 6.094], [10.006, 6.743, 9.818], [3.518, 1.76, 9.105], [3.23, 8.132, 10.149], [3.179, 5.968, 13.105], [7.697, 0.242, 5.619], [1.418, 1.121, 11.433], [8.454, 5.959, 5.974], [7.447, 1.131, 11.045], [4.278, 5.224, 12.126], [6.974, 6.14, 13.427], [3.634, 6.554, 7.956], [2.22, 6.694, 5.792], [10.29, 0.873, 11.141], [1.938, 1.7, 6.707], [7.77, 4.581, 5.384], [6.352, 8.117, 5.878], [4.83, 7.526, 5.734], [8.18, 5.145, 10.3], [6.092, 0.302, 10.628], [8.955, 3.081, 11.762], [3.028, 2.708, 6.005], [8.913, 8.872, 8.811], [9.091, 5.638, 9.028], [8.655, 2.882, 6.902], [9.062, 2.02, 9.254], [5.12, 7.178, 18.441], [5.796, 5.34, 12.707], [2.275, 1.767, 10.172], [8.944, 1.732, 10.837], [7.491, 9.409, 8.262], [9.236, 10.458, 5.175], [0.541, 7.594, 7.693], [1.952, 8.798, 10.908], [6.641, 9.567, 5.146], [3.904, 3.24, 8.354], [10.012, 4.357, 8.724], [6.561, 9.736, 9.52], [6.643, 8.289, 7.461], [3.376, 6.582, 9.581], [8.97, 4.678, 11.668], [4.513, 8.345, 13.743], [7.672, 0.173, 7.253], [1.161, 7.594, 11.714], [0.144, 10.117, 7.46], [0.609, 8.67, 5.291], [5.844, 3.1, 6.59], [0.024, 8.908, 8.541], [0.727, 7.261, 6.092], [7.322, 1.73, 5.066], [0.722, 6.306, 10.814], [3.791, 3.705, 12.264], [4.408, 5.829, 10.574], [1.306, 0.767, 5.535], [0.179, 10.134, 5.83], [5.883, 8.969, 13.261], [0.671, 2.4, 7.508], [0.112, 5.087, 11.728], [3.73, 6.478, 6.359], [7.495, 7.1, 5.332], [4.848, 1.14, 9.904], [7.357, 3.101, 5.973], [4.21, 2.102, 16.605], [7.689, 6.993, 18.204], [7.431, 7.108, 23.505], [1.309, 3.726, 19.864], [10.093, 2.123, 16.732], [8.579, 1.858, 23.933], [9.408, 0.262, 14.9], [8.905, 3.609, 22.12], [1.224, 8.685, 15.456], [4.662, 5.49, 16.546], [3.328, 5.354, 23.931], [0.931, 3.605, 21.927], [0.892, 8.857, 23.886], [1.186, 0.126, 19.738], [9.124, 1.889, 18.493], [8.58, 8.856, 23.933], [6.426, 3.593, 19.836], [6.179, 3.61, 21.921], [0.734, 3.935, 16.554], [3.775, 8.822, 18.393], [1.183, 7.164, 19.775], [7.431, 3.608, 23.507], [3.334, 8.861, 23.93], [6.138, 8.859, 23.875], [4.77, 8.86, 22.4], [2.362, 1.965, 19.685], [10.022, 8.858, 22.411], [3.334, 1.858, 23.929], [7.567, 5.302, 20.112], [3.65, 3.608, 22.112], [10.366, 10.481, 18.185], [1.318, 5.552, 15.299], [2.253, 4.061, 17.931], [3.655, 7.109, 22.12], [4.238, 8.484, 16.47], [4.77, 1.86, 22.4], [7.434, 0.107, 23.507], [0.89, 1.86, 23.888], [10.022, 1.859, 22.412], [2.184, 3.607, 23.51], [6.421, 0.135, 19.823], [10.284, 8.866, 20.231], [8.903, 7.111, 22.115], [6.134, 5.359, 23.877], [2.184, 7.108, 23.511], [6.181, 7.107, 21.919], [0.933, 7.111, 21.926], [5.044, 5.371, 20.226], [3.654, 0.111, 22.113], [4.959, 3.561, 18.418], [2.56, 7.094, 18.184], [2.188, 0.108, 23.512], [7.574, 1.847, 19.956], [6.457, 7.081, 19.901], [2.36, 5.415, 20.094], [10.306, 1.738, 20.211], [5.027, 1.789, 20.206], [0.886, 5.362, 23.879], [8.454, 8.659, 16.435], [8.576, 5.361, 23.93], [4.768, 5.358, 22.402], [3.804, 5.443, 18.451], [6.138, 1.861, 23.874], [10.296, 7.242, 18.169], [10.292, 5.529, 20.236], [8.981, 5.378, 18.575], [5.043, 8.904, 20.254], [8.907, 0.108, 22.121], [0.932, 0.107, 21.931], [6.182, 0.107, 21.92], [8.982, 8.883, 18.47], [10.018, 5.361, 22.406], [1.445, 2.034, 12.713], [7.101, 1.809, 15.785], [2.549, 0.176, 17.949], [6.139, 7.365, 16.431], [2.983, 7.388, 14.919], [6.965, 7.729, 13.023], [10.225, 7.158, 15.846], [0.899, 0.57, 15.852], [5.924, 3.632, 16.354], [6.59, 9.736, 14.575], [2.022, 3.928, 13.458], [7.655, 3.669, 18.089], [2.307, 8.932, 19.91], [9.552, 5.19, 16.619], [6.923, 5.895, 15.033], [7.842, 0.207, 17.93], [7.824, 0.114, 15.73], [3.911, 1.646, 18.321], [1.635, 2.68, 15.309], [5.079, 0.092, 18.287], [10.27, 3.699, 18.585], [7.573, 8.917, 19.914]]}, "structure_after_r2SCAN": {"cell_angstrom": [10.5, 10.5, 29.0], "elements": "O O O O Si O Si O O O O O Si O O Si Si Si O Si Si O O O Si O Si O O Si O O O Si O O O O O Si Si O O Si O O O O O Si Si O O O O O O Si Si O Si O O O Si Si O O Si O O Si O O Hf Hf O O O O O O O O O Hf Hf O Hf O Hf Hf Hf Hf O O Hf O Hf O O O O O O O O Hf Hf O Hf Hf Hf O O O Hf O O O O O O Hf O Hf O O O O O O Hf Hf O O O Hf O O O O Hf Hf O O O Y Y O Y Y Y O Y O O O O O Nb Nb O O O O", "tags": "1011000011011110101110010000111011011111000100010111010000001110010100101121121211222112121112222122121112122222112222212112111112122121111222121111111111111111111111", "positions_angstrom": [[2.018, 5.854, 9.924], [8.443, 6.073, 7.608], [8.47, 5.622, 12.887], [5.599, 10.066, 11.852], [9.724, 2.888, 8.089], [2.887, 0.908, 7.793], [4.263, 3.494, 6.761], [10.034, 6.24, 5.598], [0.915, 9.318, 9.754], [2.171, 10.156, 11.736], [4.219, 4.968, 6.094], [10.036, 6.758, 9.778], [3.504, 1.788, 9.094], [3.227, 8.178, 10.102], [3.288, 6.155, 12.824], [7.697, 0.242, 5.619], [1.456, 1.13, 11.46], [8.454, 5.959, 5.974], [7.454, 1.173, 11.04], [4.428, 5.366, 11.958], [7.069, 6.396, 13.264], [3.634, 6.554, 7.956], [2.22, 6.694, 5.792], [10.326, 0.948, 11.192], [1.938, 1.7, 6.707], [7.77, 4.581, 5.384], [6.352, 8.117, 5.878], [4.83, 7.526, 5.734], [8.187, 5.189, 10.287], [6.093, 0.391, 10.552], [8.961, 3.142, 11.763], [3.028, 2.708, 6.005], [8.912, 8.868, 8.814], [9.101, 5.647, 9.013], [8.655, 2.882, 6.902], [9.09, 2.025, 9.273], [4.977, 7.941, 17.892], [5.931, 5.511, 12.561], [2.286, 1.817, 10.204], [8.959, 1.775, 10.862], [7.491, 9.409, 8.262], [9.236, 10.458, 5.175], [0.541, 7.594, 7.693], [1.957, 8.831, 10.867], [6.641, 9.567, 5.146], [3.904, 3.24, 8.354], [10.012, 4.357, 8.724], [6.568, 9.79, 9.496], [6.643, 8.289, 7.461], [3.419, 6.635, 9.552], [8.982, 4.737, 11.652], [4.878, 8.251, 13.709], [7.672, 0.173, 7.253], [1.152, 7.641, 11.672], [0.144, 10.117, 7.46], [0.609, 8.67, 5.291], [5.844, 3.1, 6.59], [0.024, 8.908, 8.541], [0.727, 7.261, 6.092], [7.322, 1.73, 5.066], [0.748, 6.346, 10.77], [3.912, 3.851, 12.052], [4.572, 5.943, 10.416], [1.306, 0.767, 5.535], [0.179, 10.134, 5.83], [6.041, 9.124, 13.076], [0.671, 2.4, 7.508], [0.148, 5.098, 11.656], [3.73, 6.478, 6.359], [7.495, 7.1, 5.332], [4.858, 1.21, 9.838], [7.357, 3.101, 5.973], [4.111, 2.887, 16.062], [7.577, 7.855, 17.592], [7.335, 7.93, 22.931], [1.134, 4.525, 19.287], [9.829, 2.836, 16.065], [8.483, 2.68, 23.359], [9.216, 1.05, 14.099], [8.809, 4.431, 21.546], [1.214, 9.31, 14.823], [4.346, 6.31, 15.961], [3.233, 6.176, 23.356], [0.835, 4.427, 21.353], [0.796, 9.679, 23.311], [1.109, 0.953, 19.2], [9.029, 2.644, 17.916], [8.484, 9.678, 23.359], [6.305, 4.407, 19.251], [6.084, 4.432, 21.346], [0.535, 4.657, 16.025], [3.641, 9.634, 17.848], [1.075, 7.956, 19.217], [7.336, 4.43, 22.932], [3.239, 9.683, 23.355], [6.043, 9.681, 23.3], [4.675, 9.682, 21.826], [2.259, 2.801, 19.107], [9.927, 9.68, 21.837], [3.238, 2.68, 23.355], [7.446, 6.123, 19.5], [3.554, 4.43, 21.538], [10.241, 11.34, 17.73], [1.213, 6.157, 14.767], [2.051, 4.894, 17.391], [3.559, 7.93, 21.546], [4.03, 9.268, 15.952], [4.674, 2.682, 21.825], [7.338, 0.929, 22.932], [0.794, 2.681, 23.314], [9.926, 2.681, 21.838], [2.088, 4.428, 22.936], [6.32, 0.93, 19.246], [10.182, 9.654, 19.679], [8.808, 7.933, 21.541], [6.038, 6.181, 23.303], [2.088, 7.93, 22.936], [6.085, 7.928, 21.344], [0.837, 7.933, 21.352], [4.936, 6.174, 19.678], [3.558, 0.933, 21.539], [4.815, 4.393, 17.857], [2.418, 7.883, 17.618], [2.093, 0.93, 22.937], [7.469, 2.645, 19.351], [6.351, 7.911, 19.314], [2.242, 6.207, 19.562], [10.233, 2.602, 19.668], [4.924, 2.6, 19.617], [0.791, 6.184, 23.304], [8.751, 9.583, 15.891], [8.481, 6.183, 23.355], [4.672, 6.18, 21.828], [3.642, 6.223, 17.943], [6.042, 2.683, 23.299], [10.186, 8.001, 17.641], [10.177, 6.294, 19.653], [8.854, 6.203, 17.979], [4.941, 9.715, 19.679], [8.811, 0.93, 21.546], [0.837, 0.929, 21.356], [6.086, 0.929, 21.346], [8.932, 9.689, 17.935], [9.922, 6.183, 21.831], [1.544, 1.966, 12.817], [6.91, 2.47, 15.126], [2.465, 0.949, 17.466], [5.867, 8.05, 15.862], [2.904, 7.729, 14.621], [7.212, 7.967, 12.775], [10.156, 7.947, 15.29], [0.758, 1.264, 14.947], [5.872, 4.377, 15.803], [6.607, 10.061, 14.319], [2.071, 4.208, 13.098], [7.486, 4.466, 17.483], [2.185, 9.718, 19.37], [9.435, 5.988, 16.053], [6.88, 6.279, 14.856], [7.725, 0.975, 17.322], [7.787, 0.864, 15.185], [3.801, 2.43, 17.766], [1.572, 3.334, 14.95], [4.992, 0.888, 17.709], [10.093, 4.46, 17.984], [7.469, 9.732, 19.349]]}, "run_times": ["melt and quench of 2 cells with the learned potential PET-MAD, 64 runs (166 atoms): 2,129 to 5,341 s each on 4 vCPUs (AMD EPYC, Intel Xeon).", "r²SCAN relaxation, 128 runs (166 atoms): 112 to 781 s each on 16 vCPUs (AMD EPYC, Intel Xeon).", "HSE06 single point, 4 runs (166 atoms): 390 to 720 s each on 16 vCPUs (AMD EPYC, Intel Xeon)."]}